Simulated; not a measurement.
{"formula": "CaGa2MoO6", "space_group": "C2/c", "property": "band gap", "method": {"name": "HSE06, without phonons or spin–orbit coupling", "program": "dft", "known_error": "In our one test on a magnet of a 4d or 5d metal HSE06's gap was about 2 eV wider than the measured one, and in 44 magnetic insulators of 3d metals it missed by 0.7 eV on average."}, "notes": ["An atomic sphere holds only a third to three quarters of a 4d or 5d ion's spin.", "Coordinates of k are in the reciprocal axes of the conventional cell.", "The remaining notes are on the crystal's structure and ground state.", "The gap in r²SCAN+U may be too narrow, but a U on Mo or W can also open a gap in a crystal that is really a metal.", "r²SCAN+U can choose the wrong magnetic order, or give one to a crystal that really has none."], "caution": "Some of these results are doubtful; see the notes after them.", "values": {"band_gap_eV": 1.93, "gap_type": "indirect, but nearly direct", "valence_top_at": "zone-boundary point k = (0, 1, 0)", "conduction_bottom_at": "Γ", "least_direct_gap_eV": 1.95, "least_direct_gap_at": "zone-boundary point k = (0, 1, 0)", "sizes_of_the_largest_moments_within_atomic_spheres_μB": {"Mo": 1.08}}, "structure": {"cell": {"a": 9.644, "b": 9.565, "c": 5.421, "beta": 98.72}, "sites": [["Ca", "4e", 0, 0.0893, 0.25], ["Ga", "8f", 0.187, 0.4089, 0.2988], ["Mo", "4e", 0, 0.7227, 0.25], ["O", "8f", 0.1054, 0.2729, 0.0902], ["O", "8f", 0.1214, 0.1125, 0.646], ["O", "8f", 0.139, 0.4242, 0.6224]], "relaxed_in": "r²SCAN+U (U = 2.7 eV on Mo)", "starting_structure": "a calculated one from the Alexandria database"}, "ground_state": {"method": "r²SCAN+U", "program": "dft", "energy_above_hull_meV_per_atom": 57, "band_gap_eV": 1.59, "magnetic_order": "antiferromagnetic"}, "notes_on_the_results": {"notes": ["HSE06 can hold up moments and open a false gap in a compound of a 4d or 5d metal that is really a metal, as many ruthenates and molybdates are."]}, "run_times": {"this_property": ["HSE06 single point with band energies, 2 runs (20 atoms, 36 k-points, bands at 4 k-points, spin-polarised): 67 to 84 s each on 16 vCPUs (AMD EPYC).", "PBEsol+U single point, 2 runs (20 atoms, 12 k-points, spin-polarised): 14 to 15 s each on 4 vCPUs (AMD EPYC).", "PBEsol+U search for the lowest filling of the orbitals (20 atoms, 12 k-points, spin-polarised, light settings): 61 s on 4 vCPUs (AMD EPYC).", "Together these used 46 vCPU-minutes."]}}